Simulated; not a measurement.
{"film": "amorphous In–Zn oxide (In:Zn = 1:1)", "defect": "one added H", "series": "Added H atoms in amorphous In–Zn oxide (In:Zn = 1:1), from site to site", "method": "Plane-wave PAW DFT in our DFT code, at the one k-point (¼, ¼, ¼) and at the film's own fixed lattice. r²SCAN found the structures, with the middle of a smooth cutoff at 330 eV in the searches and then at 540 eV. HSE06, DD-PBE0 and HISS are single points at those structures, at 510 eV. DD-PBE0 has 1/ε∞ = 0.248 of exact exchange, by the film's calculated ε∞, and HISS is a double range-separated hybrid. An even number of electrons was relaxed without spin, and then tested for a lower magnetic state in r²SCAN, but in the hybrids only at saddles with a narrow gap. \"HSE06, relaxed\" is no single point, but has each structure converged again in HSE06. At each charge DFT relaxed starting structures about the site, and for a full shell that stayed there a learned potential proposed more. The lowest form at the site was taken, which needn't be the lowest in the cell. Where hops were searched, it then settled, step by step, into any lower minimum that it reaches with its electrons kept, either over less than 0.2 eV or, if that minimum is no hop away, by a way no higher than its lowest hop. Values are for the settled form unless they say otherwise. H was searched throughout one sphere, of radius 3.5 Å about an O, so its forms lie at different places. At +1 it's a hydroxyl. At −1 it was searched as H⁻ on metal, and separately as a hydroxyl beside two electrons that metals trap within 4.2 Å of the H, and a level takes the lower of those in each method unless it says otherwise. That second search mostly began by drawing two metals together as the O between them made way. It had no learned potential, hops or settling, so how fast its form arises is unknown, and charge 0 wasn't started from it. A hop moves an O or H by over 1.5 Å to another site, or changes what an H is bonded to. It keeps any trapped electrons at every minimum and saddle on its way, and in r²SCAN has a barrier back of at least 0.15 eV. Its barrier is r²SCAN's highest saddle over the start, with no zero-point energy or correction for images. Where it has several, those within 0.1 eV of that one were tested too, and some lower ones, as where its prefactor is large. Its rate adds the waiting time over any of them that lengthens the wait by a quarter or more in some method. An untested one may still be the slowest. A rate is along that one way, and counts no time in any minimum but the start. A hop's end may fall further. A single hop may be undone, so these aren't the activation energies of diffusion. Climbing-image nudged elastic bands (NEBs) ran towards the likeliest neighbouring minima. A saddle was sought at each hump, and any that converged was relaxed down both sides, until saddles, or NEBs with no hump, joined the two ends, or a few rounds had run. The lowest hops found are given, with each sort of end in turn. Rates are from harmonic transition-state theory with quantum modes and no thermal expansion, times Skodje and Truhlar's tunnelling factor for a parabolic barrier. A prefactor is one saddle's rate divided by exp(−barrier/kT), so it includes the zero-point energy, which the barrier leaves out. Every method's rate has r²SCAN's prefactor, in which any other mode within 15 cm⁻¹ of zero counts as 15. The modes are the whole cell's, at the lower cutoff. Structures and charges are r²SCAN's. In, Ga and Zn count as bonded to O within 2.65, 2.35 and 2.5 Å, and to H within 2.45, 2.2 and 2.25. A bond to O is broken or made if it passes that by 0.15 Å on both sides. Coordinates are in Å from the O, the vacant site, the H or the middle of two H.", "film's_making": "The film is modelled by 7 cubic, periodic and stoichiometric cells of 162 atoms, with no surface and no hydrogen of their own. A learned potential cooled each from a melt, at 10 K/ps from 1,900 to 700 K, at no pressure. 5 more of this film's cells were dropped for beginning to crystallise. r²SCAN relaxed the cells to zero pressure, though a cube keeps a shear stress of about 1 GPa, and aged them: it put a vacancy (neutral, and +2) or a proton at each O, or a hydride beside each metal atom, relaxed, undid that and relaxed again, and kept any form that was over 0.04 eV lower with no O–O or metal–metal bond. A wider search can still find lower ones. A sputtered or ALD film isn't made so, and its structure may differ.", "known_errors": "At 34 sites r²SCAN's search was repeated with twice the effort and another seed. Of their 50 lowest barriers, 37 stayed within 0.05 eV. The rest moved by a median of 24%, and three several-fold, mostly as the defect began in another form. At the full cutoff and with opposite finite differences, 12 hops' r²SCAN prefactors moved by 0.08 of a decade (root mean square; 20%), but the harmonic approximation itself wasn't tested. Converged again in cells eight times as large, in r²SCAN at the lower cutoff, 61 barriers moved by 0.10 eV (root mean square; 12% of their mean), and most where the defect rearranges the film widely. Nine more had saddles whose filled level lay over r²SCAN's conduction edge or within 0.3 eV of it, and at least four of those ionised. Even with their electrons kept at the defect, the nine fell by 25% on average (17% in HSE06 at those structures), and two by over 75%. At the same structures, 31 r²SCAN barriers differed in VASP by 0.05 eV (root mean square; 6%). Against the RPA at the same structures, 36 barriers of defects with H were on average 12% lower in r²SCAN, and 7 to 8% in HSE06 and DD-PBE0, while HISS's scattered by 12%. For 24 of bare vacancies, the root mean square difference was 5% in HSE06 and DD-PBE0, 10% in r²SCAN and 14% in HISS. ", "lab_check": "We found no measurement of single hops in a film, or of H⁻'s, so only H⁺'s long-range diffusion was tested. For H⁺ in crystalline In₂O₃, HSE06's diffusivity at 450 °C was 6 times the measured one, within our bar of 30 times, but its activation energy was 44% (0.21 eV) too high, which misses our bar of 25%. In amorphous InGaZnO₄, HSE06's diffusivity (a geometric mean of eight cells) was off from four measured ones by a factor of 12 (from the logarithms' root mean square), within the bar of 30, being about 12 times too low at 100 °C and 19 times too high at 400. Its activation energy was 54% (0.44 eV) over the slope through those four, which misses the bar of 25%, and the other methods' were 46 to 68% over. The search was widened after the first comparison, in which HSE06 had a factor of 14 and 61%. The four are from one study, by way of a later paper's figure, of films rich in H whose ratio we took to be 1:1:1, and don't lie on one line: deuterium's slope up to 200 °C is 0.89 eV, and H's from 300 °C is 1.29. In crystalline ZnO, where we set no bar as measured slopes disagree, HSE06's diffusivity at 300 °C was about 85 times two measured ones, which traps may lower. Models of films' anneals and transistors' drift that were built on like calculations have missed their tests against measurements.", "cell": {"atoms": "In36 Zn36 O90", "side_Å": 12.76, "film's_density_g/cm³": 6.32}, "site": "cell 4, site 139, an O that was chosen at random, apart from its cell's others", "charges": [{"charge": "+1", "start": {"hydrogen_is": "a hydroxyl", "hydrogen": [{"nearest_O_Å": 1.01, "next_O_Å": 1.57, "between_those_O_Å": 2.58, "nearest_O's_metals": "Zn at 2.13 Å (4 O), In at 2.19 Å (6 O), In at 2.20 Å (6 O)", "Bader_charge_e": 0.62}]}, "search": "29 relaxations at neighbouring places, 57 NEBs and 73 saddles", "hops": [{"hop": "the proton moves to another O", "saddles_on_the_way": 3, "at_the_highest": "H turns on its O", "H_moves_Å": [2.69], "film's_change": {"furthest_move": "Zn by 0.97 Å", "move_over_0.5_Å": "1 Zn and 1 O", "bonds_broken": "1 In–O and 2 Zn–O", "bonds_made": "3 Zn–O"}, "saddle": {"its_unstable_mode_moves_most": "H", "hydrogen": [{"nearest_O_Å": 0.97, "next_O_Å": 2.13, "between_those_O_Å": 2.98, "nearest_O's_metals": "Zn at 1.99 Å (5 O), In at 2.19 Å (6 O), In at 2.64 Å (6 O)", "Bader_charge_e": 0.56}], "atoms_within_3.5_Å_of_the_moving_H_xyz": "H 0.00 0.00 0.00; O 0.64 -0.69 -0.25; O -1.98 0.38 0.70; Zn 1.85 0.07 1.13; In -1.75 -0.38 -1.33; O -0.91 1.46 -1.61; O 1.77 1.75 -0.19; In 0.01 -2.78 -0.47; O 0.77 0.04 2.77; O -2.08 -2.15 -0.30; In -0.02 2.99 -0.40; In -1.16 1.07 2.61; O -0.52 -1.77 -2.48; In 1.42 -1.10 -2.82; O -0.20 2.93 1.79", "imaginary_wavenumber_cm⁻¹": 327}, "end": {"hydrogen_is": "a hydroxyl", "hydrogen": [{"nearest_O_Å": 0.968, "next_O_Å": 2.19, "between_those_O_Å": 2.77, "nearest_O's_metals": "Zn at 2.00 Å (5 O), In at 2.18 Å (6 O), In at 2.31 Å (6 O)", "Bader_charge_e": 0.57}]}, "end_over_the_start_eV": {"r²SCAN": 0.16, "HSE06": 0.22, "DD-PBE0": 0.22, "HISS": 0.25, "HSE06, relaxed": 0.22}, "barrier_eV": {"r²SCAN": 0.38, "HSE06": 0.44, "DD-PBE0": 0.44, "HISS": 0.49, "HSE06, relaxed": 0.44}, "barrier's_range_across_methods": {"eV": 0.1, "percent_of_their_mean": 23}, "zero-point_change_eV": -0.01, "rates": {"100 °C": {"prefactor_THz": 8.8, "log10_of_the_rate_per_second": {"r²SCAN": 7.8, "HSE06": 6.9, "DD-PBE0": 7.0, "HISS": 6.4, "HSE06, relaxed": 6.9}, "range_in_decades": 1.4, "H's_rate_over_D's": 1.1}, "250 °C": {"prefactor_THz": 9.9, "log10_of_the_rate_per_second": {"r²SCAN": 9.3, "HSE06": 8.7, "DD-PBE0": 8.7, "HISS": 8.3, "HSE06, relaxed": 8.7}, "range_in_decades": 1.0, "H's_rate_over_D's": 1.1}, "400 °C": {"prefactor_THz": 11.0, "log10_of_the_rate_per_second": {"r²SCAN": 10.2, "HSE06": 9.7, "DD-PBE0": 9.7, "HISS": 9.4, "HSE06, relaxed": 9.7}, "range_in_decades": 0.8, "H's_rate_over_D's": 1.1}}}, {"hop": "the proton moves to another O", "saddles_on_the_way": 4, "H_moves_Å": [2.48], "film's_change": {"furthest_move": "In by 0.97 Å", "move_over_0.5_Å": "1 In, 1 Zn and 1 O", "bonds_broken": "2 In–O", "bonds_made": "1 In–O and 1 Zn–O"}, "saddle": {"its_unstable_mode_moves_most": "H", "hydrogen": [{"nearest_O_Å": 1.154, "next_O_Å": 1.32, "between_those_O_Å": 2.44, "nearest_O's_metals": "In at 2.11 Å (6 O), In at 2.14 Å (5 O), In at 2.21 Å (6 O)", "Bader_charge_e": 0.6}], "atoms_within_3.5_Å_of_the_moving_H_xyz": "H 0.00 0.00 0.00; O -0.78 0.75 -0.39; O 0.51 -1.12 0.48; In -1.92 -1.00 -0.09; O 1.63 1.26 0.95; Zn 1.46 -0.51 2.07; In 1.23 -1.65 -1.63; In -0.12 2.51 0.79; O 1.09 0.36 -2.39; Zn 1.95 1.56 -1.11; O -0.73 -2.40 -1.38; O -2.24 -0.20 1.87; In -0.81 1.61 -2.35; O 0.52 2.92 -1.39; In -0.11 -3.32 0.62", "imaginary_wavenumber_cm⁻¹": 804}, "end": {"hydrogen_is": "a hydroxyl", "hydrogen": [{"nearest_O_Å": 1.011, "next_O_Å": 1.62, "between_those_O_Å": 2.63, "nearest_O's_metals": "In at 2.18 Å (6 O), In at 2.29 Å (6 O), In at 2.29 Å (5 O)", "Bader_charge_e": 0.61}]}, "end_over_the_start_eV": {"r²SCAN": -0.03, "HSE06": -0.07, "DD-PBE0": -0.07, "HISS": -0.11, "HSE06, relaxed": -0.08}, "barrier_eV": {"r²SCAN": 0.54, "HSE06": 0.63, "DD-PBE0": 0.63, "HISS": 0.77, "HSE06, relaxed": 0.63}, "barrier's_range_across_methods": {"eV": 0.23, "percent_of_their_mean": 35}, "zero-point_change_eV": -0.12, "rates": {"100 °C": {"prefactor_THz": 170.0, "log10_of_the_rate_per_second": {"r²SCAN": 6.9, "HSE06": 5.7, "DD-PBE0": 5.7, "HISS": 3.8, "HSE06, relaxed": 5.8}, "range_in_decades": 3.1, "H's_rate_over_D's": 2.3}, "250 °C": {"prefactor_THz": 71.0, "log10_of_the_rate_per_second": {"r²SCAN": 8.6, "HSE06": 7.8, "DD-PBE0": 7.8, "HISS": 6.4, "HSE06, relaxed": 7.8}, "range_in_decades": 2.2, "H's_rate_over_D's": 1.9}, "400 °C": {"prefactor_THz": 46.0, "log10_of_the_rate_per_second": {"r²SCAN": 9.6, "HSE06": 9.0, "DD-PBE0": 8.9, "HISS": 7.9, "HSE06, relaxed": 9.0}, "range_in_decades": 1.7, "H's_rate_over_D's": 1.7}}}, {"hop": "the proton moves to another O", "saddles_on_the_way": 3, "H_moves_Å": [2.36], "film's_change": {"furthest_move": "Zn by 0.79 Å", "move_over_0.5_Å": "1 Zn and 1 In", "bonds_broken": "1 In–O and 1 Zn–O", "bonds_made": "1 In–O and 2 Zn–O"}, "saddle": {"its_unstable_mode_moves_most": "H", "hydrogen": [{"nearest_O_Å": 1.202, "next_O_Å": 1.24, "between_those_O_Å": 2.42, "nearest_O's_metals": "Zn at 2.02 Å (4 O), In at 2.14 Å (5 O), In at 2.31 Å (6 O)", "Bader_charge_e": 0.6}], "atoms_within_3.5_Å_of_the_moving_H_xyz": "H 0.00 0.00 0.00; O -0.84 0.56 0.66; O 0.75 -0.42 -0.89; In -1.35 1.20 -1.32; Zn 0.52 -2.25 0.11; Zn 0.60 1.59 1.64; O -0.27 -2.06 1.88; In 2.80 -0.08 -0.50; In -2.18 -0.98 1.73; O 2.13 2.05 0.36; O 2.53 -1.13 1.33; Zn 0.94 0.04 -2.93; O -0.42 -2.81 -1.45; O -2.13 -0.40 -2.40; O 0.74 0.63 3.27; O -0.57 3.16 -1.35", "imaginary_wavenumber_cm⁻¹": 838}, "end": {"hydrogen_is": "a hydroxyl", "hydrogen": [{"nearest_O_Å": 0.977, "next_O_Å": 1.99, "between_those_O_Å": 2.71, "nearest_O's_metals": "Zn at 2.13 Å (4 O), In at 2.22 Å (6 O), In at 2.33 Å (6 O)", "Bader_charge_e": 0.57}]}, "end_over_the_start_eV": {"r²SCAN": 0.47, "HSE06": 0.52, "DD-PBE0": 0.52, "HISS": 0.61, "HSE06, relaxed": 0.49}, "barrier_eV": {"r²SCAN": 0.67, "HSE06": 0.7, "DD-PBE0": 0.7, "HISS": 0.79, "HSE06, relaxed": 0.66}, "barrier's_range_across_methods": {"eV": 0.13, "percent_of_their_mean": 19}, "zero-point_change_eV": -0.11, "other_saddles_that_slow_it": [{"over_r²SCAN's_highest_eV": {"r²SCAN": -0.05, "HSE06": -0.06, "DD-PBE0": -0.07, "HISS": -0.16}, "imaginary_wavenumber_cm⁻¹": 98, "zero-point_change_eV": -0.01, "prefactor_THz": {"100 °C": 9.8, "250 °C": 11.0, "400 °C": 11.0}}], "rates": {"100 °C": {"prefactor_THz": 210.0, "log10_of_the_rate_per_second": {"r²SCAN": 4.5, "HSE06": 4.3, "DD-PBE0": 4.3, "HISS": 3.5, "HSE06, relaxed": 4.8}, "range_in_decades": 1.3, "H's_rate_over_D's": 1.2}, "250 °C": {"prefactor_THz": 89.0, "log10_of_the_rate_per_second": {"r²SCAN": 6.9, "HSE06": 6.8, "DD-PBE0": 6.7, "HISS": 6.2, "HSE06, relaxed": 7.1}, "range_in_decades": 0.9, "H's_rate_over_D's": 1.2}, "400 °C": {"prefactor_THz": 58.0, "log10_of_the_rate_per_second": {"r²SCAN": 8.2, "HSE06": 8.1, "DD-PBE0": 8.1, "HISS": 7.7, "HSE06, relaxed": 8.4}, "range_in_decades": 0.7, "H's_rate_over_D's": 1.2}}, "notes": ["Its rates, and H's over D's (in r²SCAN), count the other saddle given too, while the barrier and the prefactor beside them are those of r²SCAN's highest alone. A height over it is from single points at both saddles, as the search left them, with spin tested only at a narrow gap. Relaxed HSE06 takes HSE06's."]}], "notes": ["It also shifts to and from a neighbouring place, over less than 0.2 eV and with too low a barrier back to count as a hop."]}, {"charge": "−1", "start": {"hydrogen_is": "H on metal", "hydrogen": [{"nearest_O_Å": 2.45, "its_metals": "Zn at 1.69 Å (3 O), In at 1.84 Å (5 O)", "Bader_charge_e": -0.45}]}, "search": "22 relaxations at neighbouring places, 12 NEBs and 16 saddles", "ionising": "It can give electrons to the conduction band, as it becomes a hydroxyl. In r²SCAN the lowest such way found has its top 1.08 eV over the start. That is only an upper bound, and has no rate, since the band lies well over its true edge at this k-point.", "hops": [{"hop": "H moves among the metals", "saddles_on_the_way": 1, "H_moves_Å": [4.59], "film's_change": {"furthest_move": "O by 1.42 Å", "move_over_0.5_Å": "4 O and 1 Zn", "bonds_broken": "1 In–O and 1 Zn–O", "bonds_made": "1 In–O and 3 Zn–O"}, "saddle": {"its_unstable_mode_moves_most": "H", "hydrogen": [{"nearest_O_Å": 2.204, "its_metals": "Zn at 1.66 Å (4 O), In at 1.99 Å (5 O)", "Bader_charge_e": -0.43}], "atoms_within_3.5_Å_of_the_moving_H_xyz": "H 0.00 0.00 0.00; Zn -1.04 1.28 -0.17; In 1.86 -0.19 -0.67; O 0.61 -2.04 -0.57; O 0.55 2.28 0.38; O 1.89 -0.56 1.59; O -2.06 0.07 -1.52; In -1.68 -1.86 -0.66; O -1.46 1.01 1.96; In 0.61 1.32 2.30; O 0.89 -0.31 -2.63; In 0.84 -2.49 1.44; Zn -0.88 0.46 -3.07; O -2.48 -1.54 1.44; Zn -1.61 -0.74 2.95", "imaginary_wavenumber_cm⁻¹": 65}, "end": {"hydrogen_is": "H on metal", "hydrogen": [{"nearest_O_Å": 2.366, "its_metals": "Zn at 1.81 Å (4 O), In at 1.87 Å (5 O)", "Bader_charge_e": -0.41}]}, "end_over_the_start_eV": {"r²SCAN": 0.47, "HSE06": 0.45, "DD-PBE0": 0.45, "HISS": 0.51}, "barrier_eV": {"r²SCAN": 0.77, "HSE06": 0.76, "DD-PBE0": 0.76, "HISS": 0.86, "HSE06, relaxed": 0.75}, "barrier's_range_across_methods": {"eV": 0.11, "percent_of_their_mean": 14}, "zero-point_change_eV": -0.04, "rates": {"100 °C": {"prefactor_THz": 20.0, "log10_of_the_rate_per_second": {"HSE06": 3.1, "DD-PBE0": 3.0, "HISS": 1.7, "HSE06, relaxed": 3.2}, "range_in_decades": 1.4, "H's_rate_over_D's": 1.1}, "250 °C": {"prefactor_THz": 18.0, "log10_of_the_rate_per_second": {"HSE06": 5.9, "DD-PBE0": 5.9, "HISS": 5.0, "HSE06, relaxed": 6.0}, "range_in_decades": 1.0, "H's_rate_over_D's": 1.1}, "400 °C": {"prefactor_THz": 17.0, "log10_of_the_rate_per_second": {"HSE06": 7.5, "DD-PBE0": 7.5, "HISS": 6.8, "HSE06, relaxed": 7.6}, "range_in_decades": 0.8, "H's_rate_over_D's": 1.0}}, "notes": ["At the saddle, in r²SCAN, the highest filled level lies over the conduction edge or within 0.3 eV of it, so in a larger cell the band may take its electrons.", "At the end, relaxing in HSE06 led to another structure, with a move of 1.2 Å, so that has no value."]}, {"hop": "H moves among the metals", "saddles_on_the_way": 1, "H_moves_Å": [2.79], "film's_change": {"furthest_move": "O by 1.52 Å", "move_over_0.5_Å": "1 O and 1 Zn", "bonds_broken": "1 In–O and 2 Zn–O", "bonds_made": "3 Zn–O"}, "saddle": {"its_unstable_mode_moves_most": "H", "hydrogen": [{"nearest_O_Å": 2.401, "its_metals": "In at 1.79 Å (4 O), Zn at 2.02 Å (4 O)", "Bader_charge_e": -0.38}], "atoms_within_3.5_Å_of_the_moving_H_xyz": "H 0.00 0.00 0.00; In -1.40 -0.62 -0.93; Zn 1.18 1.64 0.11; O -0.31 2.14 -1.04; Zn -1.42 0.23 2.00; O -1.95 -1.29 1.02; O 2.55 0.40 -0.13; O -0.76 -2.46 -1.59; O 0.86 -2.64 1.39; O 0.17 0.26 3.09; Zn 2.56 0.15 -2.01; O -2.06 2.13 1.51; O -1.79 0.37 -2.83; Zn 1.31 -1.34 2.80; O 1.13 2.59 1.86; O 2.36 -1.78 -1.87", "imaginary_wavenumber_cm⁻¹": 47}, "end": {"hydrogen_is": "H on metal", "hydrogen": [{"nearest_O_Å": 2.582, "its_metals": "In at 1.87 Å (4 O), Zn at 1.87 Å (4 O)", "Bader_charge_e": -0.42}]}, "end_over_the_start_eV": {"r²SCAN": 0.02, "HSE06": -0.01, "DD-PBE0": -0.01, "HISS": 0.03, "HSE06, relaxed": -0.02}, "barrier_eV": {"r²SCAN": 0.78, "HSE06": 0.75, "DD-PBE0": 0.75, "HISS": 0.78, "HSE06, relaxed": 0.74}, "barrier's_range_across_methods": {"eV": 0.04, "percent_of_their_mean": 5}, "zero-point_change_eV": -0.05, "rates": {"100 °C": {"prefactor_THz": 130.0, "log10_of_the_rate_per_second": {"r²SCAN": 3.6, "HSE06": 4.0, "DD-PBE0": 4.0, "HISS": 3.6, "HSE06, relaxed": 4.1}, "range_in_decades": 0.6, "H's_rate_over_D's": 1.2}, "250 °C": {"prefactor_THz": 100.0, "log10_of_the_rate_per_second": {"r²SCAN": 6.5, "HSE06": 6.8, "DD-PBE0": 6.8, "HISS": 6.5, "HSE06, relaxed": 6.9}, "range_in_decades": 0.4, "H's_rate_over_D's": 1.1}, "400 °C": {"prefactor_THz": 96.0, "log10_of_the_rate_per_second": {"r²SCAN": 8.2, "HSE06": 8.4, "DD-PBE0": 8.4, "HISS": 8.1, "HSE06, relaxed": 8.4}, "range_in_decades": 0.3, "H's_rate_over_D's": 1.1}}}]}], "note_on_the_runs": "A run of rough relaxations has up to four, with the time of all and the steps of the longest.", "run_times": ["rough r²SCAN relaxations of a search, in our DFT code, 15 runs (163 atoms): 68 to 422 s each on 8 vCPUs (AMD EPYC).", "rough r²SCAN bands, with their saddles and descents, in our DFT code, 69 runs (163 atoms): 116 to 2,620 s each on 8 vCPUs (AMD EPYC).", "r²SCAN saddle search and single point, in our DFT code, 6 runs (163 atoms): 263 to 501 s each on 8 vCPUs (AMD EPYC).", "single points in HSE06, DD-PBE0, HISS, with the search for lower states, in our DFT code, 10 runs (163 atoms): 35 to 47 s each on one H200.", "HSE06 saddle search and single point, in our DFT code, 5 runs (163 atoms): 26 to 38 s each on one H200.", "r²SCAN relaxation and single point, in our DFT code, 5 runs (163 atoms): 215 to 315 s each on 8 vCPUs (AMD EPYC).", "HSE06 relaxation and single point, in our DFT code, 5 runs (163 atoms): 19 to 25 s each on one H200.", "the whole cell's rough r²SCAN force constants, by finite differences, in our DFT code, 7 runs (163 atoms): 155 to 163 s each on one H200.", "the whole cell's rough r²SCAN force constants, by finite differences, in our DFT code, 2 runs (163 atoms): 191 to 195 s each on one H100.", "single points in r²SCAN, HSE06, DD-PBE0, HISS, with the search for lower states, in our DFT code, 4 runs (163 atoms): 53 to 77 s each on one H100."]}